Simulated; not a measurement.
{"formula": "Y3Ge4", "space_group": "Cmcm", "property": "dilute substitutional solute", "of": {"solute": "B", "on_the_site_of": "Ge"}, "method": {"name": "r²SCAN supercell, relaxed in a fixed cell and corrected for its strain", "program": "dft", "known_error": "In pure non-magnetic metals, plain r²SCAN missed 22 measured heats of solution by 0.13 eV on average and up to 0.5, 32 changes of volume by 0.6 Å³ and up to 3.8, with transition metals' the worst, and 18 bindings with a vacancy by 0.07 eV and up to 0.2, and all three heats at saturation were 0.3 to 0.7 eV too high; no compound was checked."}, "notes": ["One atom of B took the place of one of Ge in a supercell of 70 atoms that repeats every 10.7 Å, and the atoms were relaxed in the fixed cell. Each of three unlike sites was calculated.", "An element's sites are numbered in the order in which the structure lists them."], "values": {"heat_of_solution_from_its_element_eV": null, "heat_of_solution_at_saturation_eV": null, "change_of_volume_Å3_per_solute_atom": null}, "structure": {"cell": {"a": 4.076, "b": 10.673, "c": 14.266}, "sites": [["Y", "4c", 0, 0.0459, 0.25], ["Y", "8f", 0, 0.3308, 0.0966], ["Ge", "4a", 0, 0, 0], ["Ge", "4c", 0, 0.7729, 0.25], ["Ge", "8f", 0, 0.3797, 0.6091]], "relaxed_in": "r²SCAN", "starting_structure": "a calculated one from the Materials Project"}, "ground_state": {"method": "r²SCAN", "program": "dft", "energy_above_hull_meV_per_atom": 1, "magnetic_order": "none"}, "notes_on_the_results": {"notes": ["With the B on Ge3, a check fails. Of the 48 atoms over 5.0 Å away, it moves 2 by more than the 0.5 Å that is allowed. The largest such move is Ge's 0.50 Å, so the supercell may be too small for it, or the crystal unstable. With the B on Ge1, a check fails. One Ge lies 9.1 Å away, about as far as the supercell reaches, yet its bond to one Ge, which is 8.0 Å from the defect, goes from 2.87 to 3.21 Å. So the distortion may be that of the defect and its copies together, and a lone one's may differ. So the numbers below are only as calculated, and none counts as a value.", "Its heat of solution on Ge3 is 1.13 eV, counted from α-rhombohedral B (space group R-3m). That is for the growth of the host that favours the solute most, with a chemical potential, counted from the element at 0 K, of −0.22 eV for Ge, in equilibrium with solid Y₂Ge₃ from our own calculations and solid YGe from the Materials Project. The heat would be 1.60 eV on Ge2 and 1.80 eV on Ge1. At saturation the heat on Ge3 is 1.52 eV, with chemical potentials, counted from the elements at 0 K, of −0.39 eV for B and −0.22 eV for Ge, in equilibrium with solid Y₂Ge₃ from our own calculations, solid YGe from the Materials Project and solid YB₄ from the Materials Project. That heat depends on how stable solid Y₂Ge₃ really is, for which only a predicted structure was used. The higher the heat at saturation, the less dissolves there. The other elements' sites weren't calculated, and may be cheaper.", "With the B on Ge3, relaxing moves the nearest atoms: 3 Ge by 0.14 to 0.72 Å inwards; 6 Y by 0.04 Å inwards on average. The B ends 0.25 Å off the site, and as nearest neighbours has 3 Ge at 2.21 to 2.29 Å and 6 Y at 2.90 to 3.21 Å. By the cell's stress and the host's bulk modulus, each atom of B would shrink the crystal by 7.0 Å³, or 32% of a mean atom's volume. The solute is set against the supercell relaxed without it, which lies 0.14 eV under the undistorted crystal. This state has no moments, and no run started with one on the solute.", "On Ge2 the B would change the volume by −9.0 Å³, and has 2 Ge at 2.24 Å and 5 Y at 2.95 to 3.02 Å.", "No site between the atoms was calculated, and B usually prefers one in a metal. Each cell was relaxed again after the B had been pushed 0.3 Å off its place, so that no symmetry could hold it. That lowered the cell's energy by 0.10 eV for the lone B on Ge3 and 1.00 eV for the lone B on Ge1, and the results above are for those forms. A lower form may still have been missed. Zero-point motion and the entropy of vibrations are left out."]}, "run_times": {"this_property": ["Choice of a supercell: 2 s on 16 vCPUs (Intel Xeon).", "r²SCAN single point, 12 runs: from 44 s (14 atoms, 480 k-points) to 5.8 min (70 atoms, 96 k-points) on 16 vCPUs (AMD EPYC), summing to 34 min.", "r²SCAN relaxation in a fixed cell, 11 runs (70 atoms, 18 k-points): from 39 s (4 steps) to 4.5 min (10 steps) on 16 vCPUs, summing to 23 min.", "Together these used 15 vCPU-hours.", "Its runs, timed or not, include those on the perfect crystal, but not any shared ones behind its elements' energies and its competing phases."]}}